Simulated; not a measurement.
{"formula": "CePd2Si2", "space_group": "I4/mmm", "property": "electric field gradients and quadrupole couplings", "method": {"name": "r²SCAN", "program": "our DFT code", "known_error": "In our tests on 74 crystals, none a known magnet or with a U, 83 quadrupole couplings lay typically 10% from the measured ones, but small ones can be far off, and in four salts with nearly degenerate d orbitals Fe's Mössbauer splittings were mostly 1.6 to 3 times too large."}, "notes": ["The gradients are for atoms at rest. Vzz is the tensor's principal value of largest size. A coupling is the size of eQVzz/h, for the isotope's tabulated quadrupole moment Q (Stone, IAEA, INDC(NDS)-0833, 2021).", "Spin–orbit coupling is left out, which can move the gradients at and beside Ce. In our tests it moved some heavy elements' by next to nothing, and Bi's in Bi₂Se₃ by over half.", "The gradient at Pd is what is left of large parts that cancel. In our repeats of gradients over 0.3 × 10²¹ V/m² that passed our other checks, our DFT code's and VASP's sizes differed by over a quarter at 3 of 36 sites of Pd and 12 of 55 of Pt.", "The gradients are those of the magnetic state, whose order, uneven filling of the orbitals or slight distortion can give a site a gradient or an asymmetry that the structure's symmetry forbids. Where it makes a site's atoms differ, the largest is given. An NQR line leaves out the hyperfine field of that order, which would split it.", "The remaining notes are on the crystal's structure and ground state.", "r²SCAN leaves the 4f electron of trivalent Ce at the Fermi level, which can make an insulator a metal. A partly filled 4f shell has several states in r²SCAN, and a calculation can end in one that is up to 0.1 eV per atom above the lowest.", "r²SCAN can give a metal moments that are too large, or that the real one lacks, and can choose the wrong order."], "caution": "Some of these results are doubtful; see the notes after them.", "values": {"sites": {"Ce": {"Vzz_1e21_V_per_m2": null}, "Pd": {"Vzz_1e21_V_per_m2": 1.03, "asymmetry": 0.02, "Vzz_axis": "along c", "isotope": "105Pd", "quadrupole_coupling_size_MHz": 16.5, "highest_NQR_line_MHz": 4.94}, "Si": {"Vzz_1e21_V_per_m2": 1.24, "asymmetry": 0.01}}}, "structure": {"cell": {"a": 4.232, "c": 9.909}, "sites": [["Ce", "2a", 0, 0, 0], ["Pd", "4d", 0, 0.5, 0.25], ["Si", "4e", 0, 0, 0.3809]], "relaxed_in": "r²SCAN", "starting_structure": "a calculated one from the Materials Project"}, "ground_state": {"method": "r²SCAN", "program": "our DFT code", "energy_above_hull_meV_per_atom": 0, "magnetic_order": "antiferromagnetic"}, "notes_on_the_results": {"notes": ["In 10²¹ V/m², Vzz comes out as +0.74 (asymmetry 0.19) at Ce. That isn't given as a value, since the f shell may be partly filled, and this calculation can't be relied on for which of its orbitals are filled.", "By Löwdin's projections, Pd's d orbitals hold 9.26 electrons, and dxy + dx²−y² − (dxz + dyz)/2 − dz² is +0.02, with z along the axis of Vzz. These counts move charge from anions to cations, so they compare only between sites with like neighbours, and to about 0.03 electron. A positive imbalance makes Vzz more positive, but uneven p orbitals, which aren't counted, often outweigh it.", "At Si, a coarser mesh of k-points may change the gradient by up to a quarter, or by 0.04 × 10²¹ V/m² where it is small.", "The remaining notes are on the crystal's structure and ground state.", "Learned potentials relaxed some other structures of this formula and put them higher, and DFT didn't calculate them, so one may still be lower."]}, "run_times": {"this_property": ["Our DFT code, r²SCAN single point with electric field gradients, 2 runs (10 atoms, spin-polarised): 1.7 min (1,024 k-points) and 2.5 min (2,160 k-points) on 16 vCPUs (AMD EPYC).", "Our DFT code, r²SCAN single point (10 atoms, 576 k-points, spin-polarised): 60 s on 16 vCPUs (AMD EPYC).", "Together these used 83 vCPU-minutes."]}}